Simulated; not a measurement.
{"title": "InCH₃(g) → InCH₃*, on GaSb(110)", "sort": "adsorption of a growth species", "process": "epitaxy on GaSb from the vapour, or its doping, pretreatment or contamination", "equation": "InCH₃(g) → InCH₃*", "surface": "GaSb(110): unreconstructed, and the face of cleavage rather than the usual one of growth. It is clean. In the equation, * marks a group on the surface.", "molecules": ["monomethylindium"], "series": [{"series": "adsorption of a growth species, as the reaction changes (crystal: GaSb; face: (110); cover: none)", "what_changes": "the reaction", "here": "InCH₃(g) → InCH₃*"}, {"series": "adsorption of a growth species, as the crystal changes (reaction: InCH₃(g) → InCH₃*; face: (110); cover: none)", "what_changes": "the crystal", "here": "GaSb"}], "method": {"slab": "The slab has 5 atomic layers, and was built at the bulk's r²SCAN+rVV10 lattice constants. Its lowest layer is held, as is the underside's ending of H. The top's reconstruction and cover were chosen, and weren't tested against others. For this record DFT relaxed all but the 24 held atoms of the slab's 72 (Ga₃₀Sb₃₀H₁₂), in a periodic cell of 12.95 by 12.21 Å at 90° (1.58 nm²) that is 27.5 Å high.", "dft": "Plane-wave PAW DFT in our DFT code, with a cutoff of 510 eV (around which the plane waves fade out), a 2×2 mesh of k-points shifted from Γ by 0.5 and 0.5 of a step, Gaussian smearing of 0.02 eV and a dipole correction. Each gas is one molecule in a box, at the same cutoff. Structures were converged on r²SCAN+rVV10's own forces, to 0.03 eV/Å unless a doubt says otherwise, by our optimiser, in which a learned potential only chooses the next point. Each energy is then a single point with a search for lower electronic states, magnetic ones included. The values in HSE06-D3(BJ), rev-vdW-DF2, RPBE and ωB97M-V are such single points on r²SCAN+rVV10's structures, and not those methods' own minima or saddles. RPBE has no dispersion term, so can put a state that dispersion binds, as it does a large adsorbed molecule, far too high.", "search": "Where a state's sites or forms were searched, that was done with the potential PET-MAD (PET-MAD-S 1.6, learned from r²SCAN without spin), with D3(BJ) added. DFT relaxed the lowest few, and its lowest is given, passing over any that were seen to have split or swapped atoms. A lower form may exist."}, "known_errors": ["This sort of step hasn't been checked against measurements. Where 17 of our saddles' energies from the gas were set against experiments, mostly for small molecules on silicon and metals, r²SCAN+rVV10 was off by 0.38 eV on average (70% of their mean size), and too low in 16. On the same structures the error was 0.30 eV (55%) in rev-vdW-DF2, 0.28 eV (51%) in RPBE.", "On our structures, mostly of non-metals, VASP's single points repeated 133 of r²SCAN+rVV10's barriers to 0.008 eV on average (1% of their mean size), and 159 reaction energies to 0.012 eV (1%). A finer k-mesh moved such values by under 0.01 eV on average (under 1%), and by 0.17 eV at most.", "Energies are electronic ones, extrapolated to no smearing, with no zero-point, thermal or entropy terms and no spin–orbit coupling. They hold for this slab and coverage, and the slab's size wasn't varied for this case."], "values": [{"quantity": "adsorption energy", "definition": "The energy with the molecule in the lowest place that was found, less that of the surface and the molecule apart, so it's negative where it binds. No path from the gas was calculated.", "eV": {"r²SCAN+rVV10": -1.88, "HSE06-D3(BJ)": -1.95, "rev-vdW-DF2": -1.57, "RPBE": -1.07, "ωB97M-V": -1.61}, "agreement": "The slab's 4 methods with dispersion agree on the sign, and span 0.38 eV, or 20% of r²SCAN+rVV10's value. RPBE, without dispersion, has the same sign as r²SCAN+rVV10."}], "states": {"about": "All of these are r²SCAN+rVV10's, unless a key names another method. An atom's number is its place in the cell, and a bonded neighbour is any atom within about 1.3 times the sum of the covalent radii, which at a saddle can be a mere contact. A slab's gap and edges are those of the whole thin slab at its k-points, surface states and underside included, so they aren't the material's own. Those points omit Γ, so they can overstate even the slab's gap, and serve only to compare states. Where a molecule has no bound empty level, its LUMO is a state of its box. The dipole is the whole cell's, and is positive where its positive end is on top.", "each": [{"state": "the surface", "formula": "Ga₃₀Sb₃₀H₁₂", "forms_relaxed_by_dft": 1, "gap_eV": {"r²SCAN+rVV10": 1.35, "HSE06-D3(BJ)": 1.69}, "band_edges_from_the_vacuum_eV": {"r²SCAN+rVV10": {"highest_filled": -5.06, "lowest_empty": -3.72}, "HSE06-D3(BJ)": {"highest_filled": -5.2, "lowest_empty": -3.51}}, "dipole_e_Å": 0.03}, {"state": "InCH₃ in the gas", "formula": "InCH₃", "bonded_neighbours_Å": {"In1": "C2 2.23", "C2": "H4 1.09, H5 1.09, H3 1.09, In1 2.23"}, "bader_charges_e": {"In1": 0.51, "C2": -0.44}, "homo_lumo_gap_eV": {"r²SCAN+rVV10": 2.76, "HSE06-D3(BJ)": 3.22}}, {"state": "InCH₃ on the surface", "formula": "Ga₃₀InSb₃₀CH₁₅", "forms_relaxed_by_dft": 2, "bonded_neighbours_Å": {"In73": "C74 2.17, Ga2 2.67, Sb5 3.27, Sb4 3.28", "C74": "H77 1.09, H76 1.09, H75 1.09, In73 2.17"}, "bader_charges_e": {"In73": 0.66, "C74": -0.37}, "gap_eV": {"r²SCAN+rVV10": 1.34, "HSE06-D3(BJ)": 1.66}, "band_edges_from_the_vacuum_eV": {"r²SCAN+rVV10": {"highest_filled": -4.87, "lowest_empty": -3.53}, "HSE06-D3(BJ)": {"highest_filled": -5.01, "lowest_empty": -3.35}}, "dipole_e_Å": 0.21, "positions_Å": "Ga2 4.32 -0.02 15.97; Sb4 2.24 4.22 16.18; Sb5 6.40 4.22 16.18; In73 4.32 2.12 17.58; C74 4.31 3.06 19.54; H75 3.43 2.75 20.09; H76 5.21 2.76 20.08; H77 4.31 4.15 19.43"}]}, "run_times": ["relaxations with the learned potential PET-MAD and D3(BJ) (77 atoms): 82 s on 8 vCPUs (AMD EPYC).", "r²SCAN+rVV10 relaxation in our DFT code, with the learned potential PET-MAD choosing the steps, 3 runs (72 to 77 atoms): 127 to 323 s each on 16 vCPUs (AMD EPYC, Intel Xeon).", "r²SCAN+rVV10 single point in our DFT code, with a search for lower electronic states, 3 runs (72 to 77 atoms): 212 to 301 s each on 16 vCPUs (AMD EPYC, AMD EPYC 9755, Intel Xeon).", "rev-vdW-DF2 single point in our DFT code, with a search for lower electronic states, 2 runs (72 to 77 atoms): 112 to 297 s each on 16 vCPUs (Intel Xeon).", "RPBE single point in our DFT code, with a search for lower electronic states, 2 runs (72 to 77 atoms): 93 to 112 s each on 16 vCPUs (AMD EPYC).", "HSE06-D3(BJ) single point in our DFT code, with a search for lower electronic states, 2 runs (72 to 77 atoms): 995 to 1,146 s each on 16 vCPUs (Intel Xeon).", "ωB97M-V single point in our DFT code, with a search for lower electronic states (72 atoms): 75 s on one H100.", "r²SCAN+rVV10 relaxation of a molecule in our DFT code, with the learned potential PET-MAD choosing the steps (5 atoms): 15 s on 8 vCPUs (AMD EPYC).", "r²SCAN+rVV10 single point of a molecule in our DFT code, with a search for lower electronic states (5 atoms): 22 s on 8 vCPUs (AMD EPYC).", "rev-vdW-DF2 single point of a molecule in our DFT code, with a search for lower electronic states (5 atoms): 11 s on 8 vCPUs (AMD EPYC).", "RPBE single point of a molecule in our DFT code, with a search for lower electronic states (5 atoms): 6 s on 8 vCPUs (AMD EPYC).", "HSE06-D3(BJ) single point of a molecule in our DFT code, with a search for lower electronic states (5 atoms): 13 s on 8 vCPUs (AMD EPYC).", "ωB97M-V single point of a molecule in our DFT code, with a search for lower electronic states (5 atoms): 35 s on 8 vCPUs (AMD EPYC).", "a run of our DFT code that needed more memory (77 atoms): 1,339 s on 16 vCPUs (AMD EPYC).", "ωB97M-V single point in our DFT code, with a search for lower electronic states (77 atoms): 1,958 s on 32 vCPUs (AMD EPYC)."]}